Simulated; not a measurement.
{"formula": "Gd2Au", "space_group": "Pnma", "property": "orbital make-up of the electronic states", "method": {"name": "r²SCAN, with Löwdin's projections of the states", "program": "our DFT code", "known_error": "In our tests on 61 crystals, our DFT code and VASP agreed within 0.05 eV on a centre and 1 point on a share nine times in ten, but another choice of orbitals often changes a share by 10 to 60% of itself, and typically moves a centre by 0.1 eV, or by 0.3 for an early metal's d and 0.7 for a metal's p."}, "notes": ["Our DFT code projects the states on free atoms' orbitals, made orthogonal by Löwdin's method, and our own script averages over energy, so counts and shares are approximate.", "A shell's centre is the mean energy of the middle 80% of its filled states, over all its element's atoms, and its marks are the means around their 10% and 90% points. Its count includes its share of the bonds, so a formally empty shell has one too.", "r²SCAN puts Gd's filled 4f states about 3 eV too high, and its empty ones too low.", "Energies are from the Fermi level, and states are counted down to −12 eV, or −17 for Gd 5d. A shell may have gaps between its marks, so its centre is a mean and needn't be a level. Weight in a distant band can pull a mark far out, and the centre too.", "Densities of states are of both spins, and are converged to about 5%, except beside narrow peaks and in dips. Those at the Fermi level are averaged over about 0.1 eV, so beside a steep edge they take in its tail.", "The rest of the states lies in shells that aren't named, such as most elements' outer s, or in no orbital, as between the atoms. Most metals' empty p shells aren't projected on, so their neighbours' counts and shares take in part of that weight.", "The d shell of Gd is wide enough to take in part of the neighbours' states, so its weight in the filled states and at the Fermi level can be too high.", "These states are calculated without spin–orbit coupling, which would split Au 5d and Gd 4f.", "The remaining notes are on the crystal's structure and ground state.", "r²SCAN can choose the wrong magnetic order in a metal."], "caution": "The crystal's structure or ground state is in some doubt; see the notes after the results.", "values": {"filled_shells": {"Gd 5d": {"electrons_per_atom": 2.2, "centre_eV": -1.72, "lower_mark_eV": -5.1, "upper_mark_eV": -0.2}, "Gd 4f": {"electrons_per_atom": 7.0, "centre_eV": -5.68, "lower_mark_eV": -5.8, "upper_mark_eV": -5.4}, "Au 5d": {"electrons_per_atom": 9.5, "centre_eV": -5.04, "lower_mark_eV": -5.4, "upper_mark_eV": -4.8}}, "states_at_the_fermi_level_per_eV_per_atom": 0.74, "mean_states_per_eV_per_atom_in_ranges_from_the_fermi_level": {"−1.5 to 0 eV": 0.77, "−0.3 to 0 eV": 0.89, "0 to 0.3 eV": 0.7, "0 to 1.5 eV": 2.41}, "shares_at_the_fermi_level_percent": {"Gd 5d": 71, "Gd 4f": 4, "Au 5d": 3, "the rest": 22}, "states_at_the_fermi_level_per_eV_per_atom_of_its_element": {"Gd 5d": 0.79, "Gd 4f": 0.042, "Au 5d": 0.072}}, "structure": {"cell": {"a": 7.187, "b": 4.973, "c": 9.087}, "sites": [["Gd", "4c", 0.0127, 0.25, 0.1744], ["Gd", "4c", 0.1464, 0.25, 0.5828], ["Au", "4c", 0.2385, 0.25, 0.9002]], "relaxed_in": "r²SCAN", "starting_structure": "a calculated one from the Open Quantum Materials Database"}, "ground_state": {"method": "r²SCAN", "program": "our DFT code", "energy_above_hull_meV_per_atom": 0, "magnetic_order": "antiferromagnetic"}, "notes_on_the_results": {"notes": ["Within 1.5 eV of the Fermi level the density of states, per eV and atom and averaged over about 0.1 eV, is highest (10.47) at +1.45 eV. Within 1.5 eV of the Fermi level it is lowest (0.34) at −1.25 eV.", "The remaining notes are on the crystal's structure and ground state.", "In its magnetic order, a distortion strains the crystal by up to 0.3% and shifts atoms by up to 0.05 Å, which is averaged out in the structure that is given."]}, "run_times": {"this_property": ["Our DFT code, r²SCAN single point with density of states (24 atoms, 80 k-points, 504-point k-mesh for the density of states, spin-polarised): 10 min on 16 vCPUs (AMD EPYC)."]}}